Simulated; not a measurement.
{"formula": "Pd2Si", "space_group": "P-62m", "property": "relaxed structure and ground state", "method": {"name": "LDA", "program": "dft", "in_general": "The crystal is relaxed with density functional theory in a plane-wave PAW code, using LDA, the local density approximation, with spin. DFT starts from a learned potential's guess (PET-MAD or PET-OMat) where that lies near the starting structure, and from the starting structure too where the guess goes far. A few collinear magnetic orders are tried wherever a moment survives, and the relaxation keeps the starting symmetry unless such an order lowers it. All this is at 0 K, for perfectly ordered crystals, without zero-point energy, spin–orbit coupling, a Hubbard U or long-range dispersion forces.", "caveats": ["Its PAW files were made for PBE, and in tests two programs' LDA formation energies typically differed by 0.01 eV per atom, and by 0.02 in oxides."]}, "structure": {"cell": {"a": 6.408, "c": 3.431}, "sites": [["Pd", "3f", 0.393, 0, 0], ["Pd", "3g", 0.7343, 0, 0.5], ["Si", "1a", 0, 0, 0], ["Si", "2d", "1/3", "2/3", 0.5]], "relaxed_in": "LDA", "starting_structure": "a measured one from the Crystallography Open Database", "before_relaxation": {"space_group": "P-62m", "cell": {"a": 6.496, "c": 3.433}, "sites": [["Pd", "3f", 0.3938, 0, 0], ["Pd", "3g", 0.7364, 0, 0.5], ["Si", "1a", 0, 0, 0], ["Si", "2d", "1/3", "2/3", 0.5]]}}, "values": {"volume_Å3_per_atom": 13.56, "density_g_per_cm3": 9.83, "formation_energy_eV_per_atom": -0.771, "band_gap_eV": 0.0, "magnetic_order": "none"}, "measured": ["Measured at an unlisted temperature: a = 6.496 Å and c = 3.433 Å (Acta Chemica Scandinavica 20, 2381, 1966; COD 9017376). The relaxed volume is 2.8% smaller. In the measured cell, the relaxed fractional coordinates put every atom within 0.02 Å of its measured place."], "notes_on_the_results": {"notes": ["Relaxed Pd₂Si: space group P-62m, 9 atoms in the primitive cell, 13.56 Å³ per atom, 9.83 g/cm³", "Neighbours: Pd1 has 5 Si (1 at 2.52 and 4 at 2.61 Å) and 6 Pd (2 at 2.78 and 4 at 2.81 Å). Pd2 has 4 Si (2 at 2.38 and 2 at 2.42 Å) and 8 Pd (2 at 2.78, 4 at 2.81 and 2 at 2.95 Å) [distorted cuboctahedron]. Si1 has 9 Pd (6 at 2.42 and 3 at 2.52 Å) [tricapped trigonal prism]. Si2 has 9 Pd (3 at 2.38 and 6 at 2.61 Å). The shortest Si–Si distance is 3.43 Å.", "Formation energy: −0.771 eV per atom, from fcc Pd (space group Fm-3m) and Si (space group Fd-3m).", "Magnetism: no moments. No lower state came from starting with parallel spins.", "Band gap (LDA): none, so it is a metal. Its electrons could fill whole bands, but these overlap the next by at least 1.72 eV. The density of states at the Fermi level, averaged over about 0.1 eV, is 0.20 per eV per atom."]}, "run_times": {"this_calculation": ["LDA single point, 5 runs (9 atoms): from 4 s (360 k-points, light settings) to 19 s (360 k-points, spin-polarised, light settings) on 4 vCPUs, summing to 59 s.", "LDA relaxation, 2 runs (9 atoms): 34 s (396 k-points, 5 steps) and 94 s (896 k-points, 6 steps) on 4 vCPUs.", "LDA single point with band energies (9 atoms, 432 k-points, bands at 158 k-points): 28 s on 4 vCPUs (Intel Xeon).", "Together these used 14 vCPU-minutes."]}}